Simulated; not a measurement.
{"material": "amorphous PrTaO₄ on GaN", "family": "amorphous insulators on GaN and silicon carbide", "design": {"channel": "GaN", "host": "Pr", "guest": "Ta", "share": 0.5, "nitrogen": 0}, "what": "one periodic stack of amorphous PrTaO₄ and GaN(0001), with two interfaces", "formula": "Ga120Pr17Ta17H18N120O77", "method": "Quenched from the melt with the learned potential PET-MAD, and partly relaxed in r²SCAN (our DFT code) with the channel's inner planes held. The barriers use this stack's line-up, HSE06 edges for the channel, and dielectric-dependent PBE0 edges for the vibrating glass. The channel is two mirrored halves, whose backs are capped with hydrogen and face each other across a gap.", "check_against_measurements": {"summary": "Barriers for holes were compared with 18 photoemission values from three groups, mostly of simple oxides on GaN. A change of insulator within one group's values was 0.63 eV off, against 1.03 eV for predicting no change, but among the metal oxides alone it was hardly better than predicting no change. Barriers for electrons failed the same check (1.6 eV off, no better than no change), and oxynitrides, the interface's own dipole and the other properties are unchecked.", "properties": {"barrier for holes": {"bar": "missed, with an error in a change of 0.63 eV, where 0.5 was allowed and predicting no change gives 1.03", "least_change_taken_as_resolved": "0.65 eV"}}, "failed": {"barrier for electrons": "an error in a change of 1.63 eV, against a bar of 0.50 and 1.60 for predicting no change"}}, "known_limit": "Against 12 measured cases on GaN and SiC, ten of this method's conduction edges were within about 0.8 eV, as often high as low. MgO's was about 3 eV too low, and that of an oxide of Al and Ti 1.5 eV too high. So a change in the barrier for electrons between insulators was no better than predicting none. Where our DFT code holds a lanthanide's 4f shell in the core, it uses pslibrary's PAW files with an added f projector. That projector was set by agreement with VASP, so a repeat in VASP isn't wholly independent.", "caveats": ["The learned potential treated Pr as La. DFT has Pr with its 4f shell in the core, so the edges leave out any 4f levels.", "By our own rule, a cell is partly crystallised if its cations' strongest Bragg peak is over half a perfect crystal's. Glassy ones have 0.15 to 0.4 of it, and some lie between.", "The hybrid's gaps of these glasses can miss those of real films by about 2 eV either way. Silica's is 9.9 eV against a measured 8.9 (Afanas'ev and Stesmans, 2000), and MgO's barriers on GaN are 2.3 eV for holes and 0.1 for electrons, against a measured 1.2 and 2.8 (Supardan and colleagues, 2019)."], "against_photoemission": "This very pair wasn't compared. In the check's Ta₂O₅ on GaN, the insulator's conduction edge over the channel's valence edge is 0.78 eV above one group's measured value, and the barrier for holes is 0.44 eV above one group's measured value. This design may miss by another amount.", "quench_ps": 13.8, "partly_crystallised": false, "strongest_bragg_peak_of_the_cations": 0.305, "barriers_ev": {"electrons": 1.875, "holes": 0.933}, "r2scan_gap_at_one_k_point_ev": 2.4, "largest_force_left_ev_angstrom": 0.038, "structure_from_learned_potential": {"lattice_angstrom": [[9.567, 5.524, 0.0], [-9.567, 5.524, 0.0], [0.0, 0.0, 46.109]], "sites_fractional": [["Ga", 0.0024, 0.4984, 0.6091], ["Ga", 0.1632, 0.8262, 0.6096], ["Ga", 0.007, 0.9994, 0.6109], ["Ga", 0.1653, 0.3314, 0.6079], ["Ga", 0.3322, 0.664, 0.6066], ["Ga", 0.3384, 0.1717, 0.6118], ["Ga", 0.5008, 0.5017, 0.606], ["Ga", 0.6685, 0.8358, 0.608], ["Ga", 0.4994, 0.9975, 0.6087], ["Ga", 0.6731, 0.3315, 0.6059], ["Ga", 0.8374, 0.666, 0.6098], ["Ga", 0.8353, 0.1616, 0.6059], ["N", 0.1667, 0.6638, 0.5941], ["N", 0.3317, 0.999, 0.5968], ["N", 0.1719, 0.1683, 0.5956], ["N", 0.3326, 0.4973, 0.5938], ["N", 0.4993, 0.832, 0.5946], ["N", 0.5053, 0.3353, 0.5953], ["N", 0.6709, 0.6684, 0.5954], ["N", 0.8381, 0.9958, 0.5946], ["N", 0.6662, 0.1616, 0.5937], ["N", 0.8377, 0.5003, 0.5946], ["N", 0.001, 0.8319, 0.5952], ["N", 0.9991, 0.332, 0.5943], ["Ga", 0.1663, 0.6666, 0.5519], ["Ga", 0.3326, 0.9999, 0.5533], ["Ga", 0.1674, 0.1664, 0.5529], ["Ga", 0.3327, 0.4993, 0.5515], ["Ga", 0.5, 0.8336, 0.552], ["Ga", 0.4998, 0.3326, 0.5522], ["Ga", 0.6683, 0.6674, 0.5523], ["Ga", 0.8346, 0.999, 0.5522], ["Ga", 0.6663, 0.1655, 0.5515], ["Ga", 0.8347, 0.5009, 0.5521], ["Ga", 0.0002, 0.8335, 0.5528], ["Ga", 0.0001, 0.3339, 0.5519], ["N", 0.0, 0.5, 0.5383], ["N", 0.1667, 0.8333, 0.5383], ["N", 0.0, 0.0, 0.5383], ["N", 0.1667, 0.3333, 0.5383], ["N", 0.3333, 0.6667, 0.5383], ["N", 0.3333, 0.1667, 0.5383], ["N", 0.5, 0.5, 0.5383], ["N", 0.6667, 0.8333, 0.5383], ["N", 0.5, 0.0, 0.5383], ["N", 0.6667, 0.3333, 0.5383], ["N", 0.8333, 0.6667, 0.5383], ["N", 0.8333, 0.1667, 0.5383], ["Ga", 0.0, 0.5, 0.4959], ["Ga", 0.1667, 0.8333, 0.4959], ["Ga", 0.0, 0.0, 0.4959], ["Ga", 0.1667, 0.3333, 0.4959], ["Ga", 0.3333, 0.6667, 0.4959], ["Ga", 0.3333, 0.1667, 0.4959], ["Ga", 0.5, 0.5, 0.4959], ["Ga", 0.6667, 0.8333, 0.4959], ["Ga", 0.5, 0.0, 0.4959], ["Ga", 0.6667, 0.3333, 0.4959], ["Ga", 0.8333, 0.6667, 0.4959], ["Ga", 0.8333, 0.1667, 0.4959], ["N", 0.1667, 0.6667, 0.482], ["N", 0.3333, 1.0, 0.482], ["N", 0.1667, 0.1667, 0.482], ["N", 0.3333, 0.5, 0.482], ["N", 0.5, 0.8333, 0.482], ["N", 0.5, 0.3333, 0.482], ["N", 0.6667, 0.6667, 0.482], ["N", 0.8333, 1.0, 0.482], ["N", 0.6667, 0.1667, 0.482], ["N", 0.8333, 0.5, 0.482], ["N", 0.0, 0.8333, 0.482], ["N", 1.0, 0.3333, 0.482], ["Ga", 0.1667, 0.6667, 0.4395], ["Ga", 0.3333, 1.0, 0.4395], ["Ga", 0.1667, 0.1667, 0.4395], ["Ga", 0.3333, 0.5, 0.4395], ["Ga", 0.5, 0.8333, 0.4395], ["Ga", 0.5, 0.3333, 0.4395], ["Ga", 0.6667, 0.6667, 0.4395], ["Ga", 0.8333, 1.0, 0.4395], ["Ga", 0.6667, 0.1667, 0.4395], ["Ga", 0.8333, 0.5, 0.4395], ["Ga", 0.0, 0.8333, 0.4395], ["Ga", 1.0, 0.3333, 0.4395], ["N", 0.0, 0.5, 0.4256], ["N", 0.1667, 0.8333, 0.4256], ["N", 0.0, 0.0, 0.4256], ["N", 0.1667, 0.3333, 0.4256], ["N", 0.3333, 0.6667, 0.4256], ["N", 0.3333, 0.1667, 0.4256], ["N", 0.5, 0.5, 0.4256], ["N", 0.6667, 0.8333, 0.4256], ["N", 0.5, 0.0, 0.4256], ["N", 0.6667, 0.3333, 0.4256], ["N", 0.8333, 0.6667, 0.4256], ["N", 0.8333, 0.1667, 0.4256], ["Ga", 0.0, 0.5, 0.3832], ["Ga", 0.1667, 0.8333, 0.3832], ["Ga", 0.0, 0.0, 0.3832], ["Ga", 0.1667, 0.3333, 0.3832], ["Ga", 0.3333, 0.6667, 0.3832], ["Ga", 0.3333, 0.1667, 0.3832], ["Ga", 0.5, 0.5, 0.3832], ["Ga", 0.6667, 0.8333, 0.3832], ["Ga", 0.5, 0.0, 0.3832], ["Ga", 0.6667, 0.3333, 0.3832], ["Ga", 0.8333, 0.6667, 0.3832], ["Ga", 0.8333, 0.1667, 0.3832], ["N", 0.1667, 0.6667, 0.3693], ["N", 0.3333, 1.0, 0.3693], ["N", 0.1667, 0.1667, 0.3693], ["N", 0.3333, 0.5, 0.3693], ["N", 0.5, 0.8333, 0.3693], ["N", 0.5, 0.3333, 0.3693], ["N", 0.6667, 0.6667, 0.3693], ["N", 0.8333, 1.0, 0.3693], ["N", 0.6667, 0.1667, 0.3693], ["N", 0.8333, 0.5, 0.3693], ["N", 0.0, 0.8333, 0.3693], ["N", 1.0, 0.3333, 0.3693], ["H", 0.3333, 1.0, 0.3472], ["H", 0.1667, 0.1667, 0.3472], ["H", 0.3333, 0.5, 0.3472], ["H", 0.5, 0.8333, 0.3472], ["H", 0.6667, 0.6667, 0.3472], ["H", 0.6667, 0.1667, 0.3472], ["H", 0.8333, 0.5, 0.3472], ["H", 0.0, 0.8333, 0.3472], ["H", 1.0, 0.3333, 0.3472], ["Ga", 0.9974, 0.4955, 0.0004], ["Ga", 0.1647, 0.8299, 0.0014], ["Ga", 0.9947, 0.9976, 0.9991], ["Ga", 0.163, 0.3301, 0.9996], ["Ga", 0.3336, 0.6672, 1.0], ["Ga", 0.3274, 0.1583, 0.0006], ["Ga", 0.5016, 0.5022, 0.0007], ["Ga", 0.6638, 0.8346, 0.9991], ["Ga", 0.496, 0.9992, 0.998], ["Ga", 0.6676, 0.334, 0.0009], ["Ga", 0.8385, 0.6662, 0.0029], ["Ga", 0.8305, 0.1659, 0.999], ["N", 0.1647, 0.6621, 0.0138], ["N", 0.3323, 0.9967, 0.0146], ["N", 0.1629, 0.1639, 0.0132], ["N", 0.3319, 0.4975, 0.0129], ["N", 0.4992, 0.8354, 0.0137], ["N", 0.496, 0.3305, 0.013], ["N", 0.6682, 0.6693, 0.0135], ["N", 0.8296, 0.9995, 0.0136], ["N", 0.6633, 0.1647, 0.0128], ["N", 0.8335, 0.4963, 0.0156], ["N", 0.0012, 0.8364, 0.0144], ["N", 0.9977, 0.3293, 0.014], ["Ga", 0.1665, 0.6658, 0.0563], ["Ga", 0.334, 0.9996, 0.0565], ["Ga", 0.1659, 0.1662, 0.056], ["Ga", 0.3328, 0.4996, 0.056], ["Ga", 0.5004, 0.8343, 0.056], ["Ga", 0.4995, 0.3328, 0.0561], ["Ga", 0.6669, 0.6678, 0.0563], ["Ga", 0.8328, 0.0001, 0.0559], ["Ga", 0.6662, 0.1658, 0.0558], ["Ga", 0.8337, 0.499, 0.0572], ["Ga", 0.0008, 0.8347, 0.0567], ["Ga", 0.9995, 0.3325, 0.0562], ["N", 0.0, 0.5, 0.0702], ["N", 0.1667, 0.8333, 0.0702], ["N", 0.0, 0.0, 0.0702], ["N", 0.1667, 0.3333, 0.0702], ["N", 0.3333, 0.6667, 0.0702], ["N", 0.3333, 0.1667, 0.0702], ["N", 0.5, 0.5, 0.0702], ["N", 0.6667, 0.8333, 0.0702], ["N", 0.5, 0.0, 0.0702], ["N", 0.6667, 0.3333, 0.0702], ["N", 0.8333, 0.6667, 0.0702], ["N", 0.8333, 0.1667, 0.0702], ["Ga", 0.0, 0.5, 0.1127], ["Ga", 0.1667, 0.8333, 0.1127], ["Ga", 0.0, 0.0, 0.1127], ["Ga", 0.1667, 0.3333, 0.1127], ["Ga", 0.3333, 0.6667, 0.1127], ["Ga", 0.3333, 0.1667, 0.1127], ["Ga", 0.5, 0.5, 0.1127], ["Ga", 0.6667, 0.8333, 0.1127], ["Ga", 0.5, 0.0, 0.1127], ["Ga", 0.6667, 0.3333, 0.1127], ["Ga", 0.8333, 0.6667, 0.1127], ["Ga", 0.8333, 0.1667, 0.1127], ["N", 0.1667, 0.6667, 0.1265], ["N", 0.3333, 1.0, 0.1265], ["N", 0.1667, 0.1667, 0.1265], ["N", 0.3333, 0.5, 0.1265], ["N", 0.5, 0.8333, 0.1265], ["N", 0.5, 0.3333, 0.1265], ["N", 0.6667, 0.6667, 0.1265], ["N", 0.8333, 1.0, 0.1265], ["N", 0.6667, 0.1667, 0.1265], ["N", 0.8333, 0.5, 0.1265], ["N", 0.0, 0.8333, 0.1265], ["N", 1.0, 0.3333, 0.1265], ["Ga", 0.1667, 0.6667, 0.169], ["Ga", 0.3333, 1.0, 0.169], ["Ga", 0.1667, 0.1667, 0.169], ["Ga", 0.3333, 0.5, 0.169], ["Ga", 0.5, 0.8333, 0.169], ["Ga", 0.5, 0.3333, 0.169], ["Ga", 0.6667, 0.6667, 0.169], ["Ga", 0.8333, 1.0, 0.169], ["Ga", 0.6667, 0.1667, 0.169], ["Ga", 0.8333, 0.5, 0.169], ["Ga", 0.0, 0.8333, 0.169], ["Ga", 1.0, 0.3333, 0.169], ["N", 0.0, 0.5, 0.1829], ["N", 0.1667, 0.8333, 0.1829], ["N", 0.0, 0.0, 0.1829], ["N", 0.1667, 0.3333, 0.1829], ["N", 0.3333, 0.6667, 0.1829], ["N", 0.3333, 0.1667, 0.1829], ["N", 0.5, 0.5, 0.1829], ["N", 0.6667, 0.8333, 0.1829], ["N", 0.5, 0.0, 0.1829], ["N", 0.6667, 0.3333, 0.1829], ["N", 0.8333, 0.6667, 0.1829], ["N", 0.8333, 0.1667, 0.1829], ["Ga", 0.0, 0.5, 0.2253], ["Ga", 0.1667, 0.8333, 0.2253], ["Ga", 0.0, 0.0, 0.2253], ["Ga", 0.1667, 0.3333, 0.2253], ["Ga", 0.3333, 0.6667, 0.2253], ["Ga", 0.3333, 0.1667, 0.2253], ["Ga", 0.5, 0.5, 0.2253], ["Ga", 0.6667, 0.8333, 0.2253], ["Ga", 0.5, 0.0, 0.2253], ["Ga", 0.6667, 0.3333, 0.2253], ["Ga", 0.8333, 0.6667, 0.2253], ["Ga", 0.8333, 0.1667, 0.2253], ["N", 0.1667, 0.6667, 0.2392], ["N", 0.3333, 1.0, 0.2392], ["N", 0.1667, 0.1667, 0.2392], ["N", 0.3333, 0.5, 0.2392], ["N", 0.5, 0.8333, 0.2392], ["N", 0.5, 0.3333, 0.2392], ["N", 0.6667, 0.6667, 0.2392], ["N", 0.8333, 1.0, 0.2392], ["N", 0.6667, 0.1667, 0.2392], ["N", 0.8333, 0.5, 0.2392], ["N", 0.0, 0.8333, 0.2392], ["N", 1.0, 0.3333, 0.2392], ["H", 0.3333, 1.0, 0.2613], ["H", 0.1667, 0.1667, 0.2613], ["H", 0.3333, 0.5, 0.2613], ["H", 0.5, 0.8333, 0.2613], ["H", 0.6667, 0.6667, 0.2613], ["H", 0.6667, 0.1667, 0.2613], ["H", 0.8333, 0.5, 0.2613], ["H", 0.0, 0.8333, 0.2613], ["H", 1.0, 0.3333, 0.2613], ["Pr", 0.5829, 0.4049, 0.6781], ["O", 0.8461, 0.6438, 0.6495], ["O", 0.5118, 0.9398, 0.8283], ["O", 0.0924, 0.5704, 0.7006], ["O", 0.1421, 0.4817, 0.9104], ["Pr", 0.6873, 0.6128, 0.7439], ["Ta", 0.4394, 0.3925, 0.8164], ["O", 0.6766, 0.3559, 0.9605], ["O", 0.6423, 0.9811, 0.9126], ["O", 0.486, 0.2515, 0.806], ["O", 0.1695, 0.8263, 0.9617], ["O", 0.9622, 0.5915, 0.8733], ["Ta", 0.8829, 0.8961, 0.8125], ["O", 0.4727, 0.6747, 0.9047], ["O", 0.3436, 0.1021, 0.7302], ["O", 0.8804, 0.7173, 0.8172], ["Ta", 0.9185, 0.5663, 0.8014], ["O", 0.4453, 0.6198, 0.7502], ["O", 0.648, 0.0007, 0.7561], ["O", 0.4606, 0.4169, 0.7195], ["O", 0.343, 0.7525, 0.7882], ["O", 0.3281, 0.6418, 0.6474], ["O", 0.8213, 0.5203, 0.7012], ["O", 0.8178, 0.8918, 0.9018], ["O", 0.4261, 0.9165, 0.713], ["Pr", 0.9723, 0.1178, 0.6828], ["O", 0.8042, 0.1964, 0.699], ["O", 0.0009, 0.473, 0.9603], ["O", 0.8562, 0.6416, 0.9642], ["O", 0.1652, 0.4826, 0.7532], ["O", 0.0296, 0.0126, 0.6501], ["Pr", 0.3501, 0.3146, 0.929], ["Ta", 0.3122, 0.8282, 0.823], ["Ta", 0.6814, 0.1628, 0.667], ["O", 0.561, 0.1878, 0.6953], ["Pr", 0.7494, 0.6241, 0.8642], ["O", 0.6603, 0.2524, 0.7524], ["Ta", 0.8289, 0.9943, 0.9339], ["O", 0.8709, 0.375, 0.9085], ["O", 0.834, 0.172, 0.9582], ["Pr", 0.6362, 0.1938, 0.9202], ["O", 0.1474, 0.7961, 0.6493], ["Pr", 0.8981, 0.3836, 0.7358], ["O", 0.5326, 0.5172, 0.9596], ["O", 0.2707, 0.3122, 0.7651], ["Pr", 0.0993, 0.3321, 0.7969], ["O", 0.3028, 0.1244, 0.9607], ["O", 0.4799, 0.0041, 0.9574], ["Pr", 0.2907, 0.5134, 0.8697], ["Pr", 0.2889, 0.9924, 0.6784], ["Pr", 0.53, 0.7265, 0.7986], ["O", 0.2492, 0.9588, 0.8272], ["Pr", 0.2013, 0.0773, 0.8662], ["O", 0.3363, 0.5013, 0.8172], ["Ta", 0.1784, 0.499, 0.6724], ["O", 0.2826, 0.7127, 0.8535], ["O", 0.0117, 0.0013, 0.7826], ["O", 0.9088, 0.39, 0.791], ["O", 0.8106, 0.0315, 0.8076], ["Pr", 0.2779, 0.7184, 0.7403], ["O", 0.6364, 0.6629, 0.6956], ["Ta", 0.9815, 0.6509, 0.6771], ["O", 0.396, 0.1262, 0.9074], ["Ta", 0.8935, 0.3982, 0.8654], ["O", 0.105, 0.6787, 0.806], ["Ta", 0.3126, 0.4403, 0.7347], ["O", 0.8111, 0.6415, 0.912], ["O", 0.9424, 0.1682, 0.9113], ["O", 0.1506, 0.3219, 0.9585], ["O", 0.6585, 0.8575, 0.9581], ["O", 0.4966, 0.523, 0.6472], ["Ta", 0.82, 0.0097, 0.7576], ["O", 0.3367, 0.8366, 0.916], ["O", 0.2462, 0.2305, 0.8217], ["O", 0.4276, 0.0177, 0.7737], ["O", 0.7004, 0.7899, 0.8379], ["O", 0.9556, 0.9869, 0.9596], ["O", 0.5728, 0.5282, 0.7904], ["O", 0.5121, 0.4597, 0.8526], ["O", 0.5892, 0.3978, 0.9111], ["O", 0.1448, 0.3469, 0.6479], ["Ta", 0.5036, 0.0851, 0.7361], ["O", 0.0267, 0.512, 0.6501], ["Pr", 0.7474, 0.9953, 0.8639], ["O", 0.3562, 0.6083, 0.698], ["O", 0.8713, 0.5806, 0.7632], ["Ta", 0.4793, 0.8025, 0.9309], ["O", 0.0641, 0.8031, 0.7013], ["O", 0.1387, 0.91, 0.9089], ["O", 0.8532, 0.9602, 0.7218], ["O", 0.5164, 0.0108, 0.6497], ["O", 0.8211, 0.1393, 0.646], ["Pr", 0.6436, 0.17, 0.8028], ["Ta", 0.691, 0.522, 0.9417], ["O", 0.1628, 0.3586, 0.7027], ["Ta", 0.2915, 0.9725, 0.9344], ["O", 0.9456, 0.2031, 0.7569], ["Pr", 0.0358, 0.658, 0.9218], ["O", 0.3688, 0.6856, 0.961], ["O", 0.0382, 0.383, 0.8492], ["O", 0.9729, 0.986, 0.8469], ["O", 0.7933, 0.4446, 0.8343], ["O", 0.751, 0.8122, 0.7745], ["O", 0.6369, 0.8294, 0.6484], ["Pr", 0.259, 0.0907, 0.7805], ["O", 0.2484, 0.2869, 0.8872], ["Ta", 0.517, 0.6735, 0.6698], ["Ta", 0.0164, 0.3413, 0.9347], ["O", 0.3734, 0.1963, 0.6511], ["O", 0.7039, 0.3204, 0.6466], ["O", 0.7337, 0.2083, 0.8634]]}, "structure_after_r2scan": {"lattice_angstrom": [[9.567, 5.524, 0.0], [-9.567, 5.524, 0.0], [0.0, 0.0, 46.109]], "sites_fractional": [["Ga", 0.0032, 0.4999, 0.6095], ["Ga", 0.1651, 0.8286, 0.6104], ["Ga", 0.0071, 0.0007, 0.6114], ["Ga", 0.1652, 0.332, 0.6084], ["Ga", 0.3327, 0.665, 0.607], ["Ga", 0.3392, 0.1727, 0.6127], ["Ga", 0.5014, 0.502, 0.6065], ["Ga", 0.6691, 0.8362, 0.6082], ["Ga", 0.5003, 0.9992, 0.6096], ["Ga", 0.6733, 0.333, 0.6064], ["Ga", 0.8391, 0.6679, 0.6102], ["Ga", 0.8348, 0.1621, 0.6067], ["N", 0.1675, 0.6652, 0.5944], ["N", 0.3332, 0.0007, 0.5969], ["N", 0.1729, 0.1697, 0.5958], ["N", 0.3332, 0.4981, 0.594], ["N", 0.5, 0.8335, 0.5948], ["N", 0.5058, 0.3362, 0.5954], ["N", 0.6714, 0.6688, 0.5954], ["N", 0.838, 0.9971, 0.5947], ["N", 0.6667, 0.1632, 0.5939], ["N", 0.8385, 0.5014, 0.5948], ["N", 0.0025, 0.8335, 0.5954], ["N", 0.999, 0.3328, 0.5945], ["Ga", 0.1663, 0.6669, 0.5523], ["Ga", 0.3328, 0.0002, 0.5537], ["Ga", 0.1677, 0.1667, 0.5533], ["Ga", 0.3326, 0.4993, 0.5518], ["Ga", 0.5, 0.834, 0.5523], ["Ga", 0.4997, 0.3326, 0.5525], ["Ga", 0.6684, 0.6675, 0.5526], ["Ga", 0.8348, 0.9993, 0.5524], ["Ga", 0.6662, 0.1656, 0.5519], ["Ga", 0.8348, 0.501, 0.5524], ["Ga", 0.0005, 0.8339, 0.5531], ["Ga", 0.0, 0.3339, 0.5522], ["N", 0.0, 0.5, 0.5383], ["N", 0.1667, 0.8333, 0.5383], ["N", 0.0, 0.0, 0.5383], ["N", 0.1667, 0.3333, 0.5383], ["N", 0.3333, 0.6667, 0.5383], ["N", 0.3333, 0.1667, 0.5383], ["N", 0.5, 0.5, 0.5383], ["N", 0.6667, 0.8333, 0.5383], ["N", 0.5, 0.0, 0.5383], ["N", 0.6667, 0.3333, 0.5383], ["N", 0.8333, 0.6667, 0.5383], ["N", 0.8333, 0.1667, 0.5383], ["Ga", 0.0, 0.5, 0.4959], ["Ga", 0.1667, 0.8333, 0.4959], ["Ga", 0.0, 0.0, 0.4959], ["Ga", 0.1667, 0.3333, 0.4959], ["Ga", 0.3333, 0.6667, 0.4959], ["Ga", 0.3333, 0.1667, 0.4959], ["Ga", 0.5, 0.5, 0.4959], ["Ga", 0.6667, 0.8333, 0.4959], ["Ga", 0.5, 0.0, 0.4959], ["Ga", 0.6667, 0.3333, 0.4959], ["Ga", 0.8333, 0.6667, 0.4959], ["Ga", 0.8333, 0.1667, 0.4959], ["N", 0.1667, 0.6667, 0.482], ["N", 0.3333, 1.0, 0.482], ["N", 0.1667, 0.1667, 0.482], ["N", 0.3333, 0.5, 0.482], ["N", 0.5, 0.8333, 0.482], ["N", 0.5, 0.3333, 0.482], ["N", 0.6667, 0.6667, 0.482], ["N", 0.8333, 1.0, 0.482], ["N", 0.6667, 0.1667, 0.482], ["N", 0.8333, 0.5, 0.482], ["N", 0.0, 0.8333, 0.482], ["N", 1.0, 0.3333, 0.482], ["Ga", 0.1667, 0.6667, 0.4395], ["Ga", 0.3333, 1.0, 0.4395], ["Ga", 0.1667, 0.1667, 0.4395], ["Ga", 0.3333, 0.5, 0.4395], ["Ga", 0.5, 0.8333, 0.4395], ["Ga", 0.5, 0.3333, 0.4395], ["Ga", 0.6667, 0.6667, 0.4395], ["Ga", 0.8333, 1.0, 0.4395], ["Ga", 0.6667, 0.1667, 0.4395], ["Ga", 0.8333, 0.5, 0.4395], ["Ga", 0.0, 0.8333, 0.4395], ["Ga", 1.0, 0.3333, 0.4395], ["N", 0.0, 0.5, 0.4256], ["N", 0.1667, 0.8333, 0.4256], ["N", 0.0, 0.0, 0.4256], ["N", 0.1667, 0.3333, 0.4256], ["N", 0.3333, 0.6667, 0.4256], ["N", 0.3333, 0.1667, 0.4256], ["N", 0.5, 0.5, 0.4256], ["N", 0.6667, 0.8333, 0.4256], ["N", 0.5, 0.0, 0.4256], ["N", 0.6667, 0.3333, 0.4256], ["N", 0.8333, 0.6667, 0.4256], ["N", 0.8333, 0.1667, 0.4256], ["Ga", 0.0, 0.5, 0.3832], ["Ga", 0.1667, 0.8333, 0.3832], ["Ga", 0.0, 0.0, 0.3832], ["Ga", 0.1667, 0.3333, 0.3832], ["Ga", 0.3333, 0.6667, 0.3832], ["Ga", 0.3333, 0.1667, 0.3832], ["Ga", 0.5, 0.5, 0.3832], ["Ga", 0.6667, 0.8333, 0.3832], ["Ga", 0.5, 0.0, 0.3832], ["Ga", 0.6667, 0.3333, 0.3832], ["Ga", 0.8333, 0.6667, 0.3832], ["Ga", 0.8333, 0.1667, 0.3832], ["N", 0.1667, 0.6667, 0.3693], ["N", 0.3333, 1.0, 0.3693], ["N", 0.1667, 0.1667, 0.3693], ["N", 0.3333, 0.5, 0.3693], ["N", 0.5, 0.8333, 0.3693], ["N", 0.5, 0.3333, 0.3693], ["N", 0.6667, 0.6667, 0.3693], ["N", 0.8333, 1.0, 0.3693], ["N", 0.6667, 0.1667, 0.3693], ["N", 0.8333, 0.5, 0.3693], ["N", 0.0, 0.8333, 0.3693], ["N", 1.0, 0.3333, 0.3693], ["H", 0.3333, 1.0, 0.3472], ["H", 0.1667, 0.1667, 0.3472], ["H", 0.3333, 0.5, 0.3472], ["H", 0.5, 0.8333, 0.3472], ["H", 0.6667, 0.6667, 0.3472], ["H", 0.6667, 0.1667, 0.3472], ["H", 0.8333, 0.5, 0.3472], ["H", 0.0, 0.8333, 0.3472], ["H", 1.0, 0.3333, 0.3472], ["Ga", 0.9967, 0.4974, 0.9998], ["Ga", 0.1639, 0.8315, 0.0007], ["Ga", 0.9933, 0.9991, 0.9983], ["Ga", 0.1624, 0.3322, 0.999], ["Ga", 0.3331, 0.6694, 0.9996], ["Ga", 0.326, 0.1594, 0.0002], ["Ga", 0.5008, 0.504, 0.0004], ["Ga", 0.6632, 0.8375, 0.9985], ["Ga", 0.495, 0.0009, 0.9975], ["Ga", 0.6668, 0.3356, 0.0008], ["Ga", 0.8379, 0.6674, 0.0023], ["Ga", 0.8297, 0.168, 0.9983], ["N", 0.1641, 0.6639, 0.0136], ["N", 0.3313, 0.998, 0.0143], ["N", 0.1616, 0.1655, 0.0129], ["N", 0.3315, 0.4996, 0.0127], ["N", 0.4988, 0.8372, 0.0135], ["N", 0.4952, 0.3322, 0.0129], ["N", 0.668, 0.6713, 0.013], ["N", 0.829, 0.0016, 0.0133], ["N", 0.6627, 0.1662, 0.0127], ["N", 0.8331, 0.4979, 0.0154], ["N", 0.0004, 0.8379, 0.0141], ["N", 0.9975, 0.3312, 0.0136], ["Ga", 0.1663, 0.6661, 0.056], ["Ga", 0.3339, 0.9997, 0.0562], ["Ga", 0.1655, 0.1663, 0.0557], ["Ga", 0.3326, 0.4998, 0.0558], ["Ga", 0.5003, 0.8347, 0.0557], ["Ga", 0.4992, 0.3329, 0.0559], ["Ga", 0.667, 0.6682, 0.056], ["Ga", 0.8327, 0.0004, 0.0556], ["Ga", 0.6661, 0.1659, 0.0555], ["Ga", 0.8337, 0.4993, 0.057], ["Ga", 0.0007, 0.835, 0.0563], ["Ga", 0.9994, 0.3327, 0.0559], ["N", 0.0, 0.5, 0.0702], ["N", 0.1667, 0.8333, 0.0702], ["N", 0.0, 0.0, 0.0702], ["N", 0.1667, 0.3333, 0.0702], ["N", 0.3333, 0.6667, 0.0702], ["N", 0.3333, 0.1667, 0.0702], ["N", 0.5, 0.5, 0.0702], ["N", 0.6667, 0.8333, 0.0702], ["N", 0.5, 0.0, 0.0702], ["N", 0.6667, 0.3333, 0.0702], ["N", 0.8333, 0.6667, 0.0702], ["N", 0.8333, 0.1667, 0.0702], ["Ga", 0.0, 0.5, 0.1127], ["Ga", 0.1667, 0.8333, 0.1127], ["Ga", 0.0, 0.0, 0.1127], ["Ga", 0.1667, 0.3333, 0.1127], ["Ga", 0.3333, 0.6667, 0.1127], ["Ga", 0.3333, 0.1667, 0.1127], ["Ga", 0.5, 0.5, 0.1127], ["Ga", 0.6667, 0.8333, 0.1127], ["Ga", 0.5, 0.0, 0.1127], ["Ga", 0.6667, 0.3333, 0.1127], ["Ga", 0.8333, 0.6667, 0.1127], ["Ga", 0.8333, 0.1667, 0.1127], ["N", 0.1667, 0.6667, 0.1265], ["N", 0.3333, 1.0, 0.1265], ["N", 0.1667, 0.1667, 0.1265], ["N", 0.3333, 0.5, 0.1265], ["N", 0.5, 0.8333, 0.1265], ["N", 0.5, 0.3333, 0.1265], ["N", 0.6667, 0.6667, 0.1265], ["N", 0.8333, 1.0, 0.1265], ["N", 0.6667, 0.1667, 0.1265], ["N", 0.8333, 0.5, 0.1265], ["N", 0.0, 0.8333, 0.1265], ["N", 1.0, 0.3333, 0.1265], ["Ga", 0.1667, 0.6667, 0.169], ["Ga", 0.3333, 1.0, 0.169], ["Ga", 0.1667, 0.1667, 0.169], ["Ga", 0.3333, 0.5, 0.169], ["Ga", 0.5, 0.8333, 0.169], ["Ga", 0.5, 0.3333, 0.169], ["Ga", 0.6667, 0.6667, 0.169], ["Ga", 0.8333, 1.0, 0.169], ["Ga", 0.6667, 0.1667, 0.169], ["Ga", 0.8333, 0.5, 0.169], ["Ga", 0.0, 0.8333, 0.169], ["Ga", 1.0, 0.3333, 0.169], ["N", 0.0, 0.5, 0.1829], ["N", 0.1667, 0.8333, 0.1829], ["N", 0.0, 0.0, 0.1829], ["N", 0.1667, 0.3333, 0.1829], ["N", 0.3333, 0.6667, 0.1829], ["N", 0.3333, 0.1667, 0.1829], ["N", 0.5, 0.5, 0.1829], ["N", 0.6667, 0.8333, 0.1829], ["N", 0.5, 0.0, 0.1829], ["N", 0.6667, 0.3333, 0.1829], ["N", 0.8333, 0.6667, 0.1829], ["N", 0.8333, 0.1667, 0.1829], ["Ga", 0.0, 0.5, 0.2253], ["Ga", 0.1667, 0.8333, 0.2253], ["Ga", 0.0, 0.0, 0.2253], ["Ga", 0.1667, 0.3333, 0.2253], ["Ga", 0.3333, 0.6667, 0.2253], ["Ga", 0.3333, 0.1667, 0.2253], ["Ga", 0.5, 0.5, 0.2253], ["Ga", 0.6667, 0.8333, 0.2253], ["Ga", 0.5, 0.0, 0.2253], ["Ga", 0.6667, 0.3333, 0.2253], ["Ga", 0.8333, 0.6667, 0.2253], ["Ga", 0.8333, 0.1667, 0.2253], ["N", 0.1667, 0.6667, 0.2392], ["N", 0.3333, 1.0, 0.2392], ["N", 0.1667, 0.1667, 0.2392], ["N", 0.3333, 0.5, 0.2392], ["N", 0.5, 0.8333, 0.2392], ["N", 0.5, 0.3333, 0.2392], ["N", 0.6667, 0.6667, 0.2392], ["N", 0.8333, 1.0, 0.2392], ["N", 0.6667, 0.1667, 0.2392], ["N", 0.8333, 0.5, 0.2392], ["N", 0.0, 0.8333, 0.2392], ["N", 1.0, 0.3333, 0.2392], ["H", 0.3333, 1.0, 0.2613], ["H", 0.1667, 0.1667, 0.2613], ["H", 0.3333, 0.5, 0.2613], ["H", 0.5, 0.8333, 0.2613], ["H", 0.6667, 0.6667, 0.2613], ["H", 0.6667, 0.1667, 0.2613], ["H", 0.8333, 0.5, 0.2613], ["H", 0.0, 0.8333, 0.2613], ["H", 1.0, 0.3333, 0.2613], ["Pr", 0.5854, 0.4092, 0.6799], ["O", 0.8515, 0.6491, 0.6496], ["O", 0.517, 0.9503, 0.829], ["O", 0.0947, 0.5718, 0.7011], ["O", 0.1359, 0.4908, 0.9096], ["Pr", 0.6807, 0.6153, 0.7452], ["Ta", 0.4341, 0.4022, 0.8176], ["O", 0.6731, 0.3573, 0.9605], ["O", 0.64, 0.9876, 0.9121], ["O", 0.4823, 0.2621, 0.8083], ["O", 0.166, 0.8284, 0.9612], ["O", 0.9604, 0.5983, 0.8729], ["Ta", 0.8784, 0.9035, 0.8124], ["O", 0.4676, 0.6821, 0.904], ["O", 0.3409, 0.1043, 0.7321], ["O", 0.8764, 0.7254, 0.8179], ["Ta", 0.9196, 0.5792, 0.8018], ["O", 0.4421, 0.6231, 0.7506], ["O", 0.6379, 0.0001, 0.7525], ["O", 0.4622, 0.4189, 0.7213], ["O", 0.343, 0.7638, 0.7876], ["O", 0.3299, 0.6406, 0.6475], ["O", 0.823, 0.5239, 0.7012], ["O", 0.8124, 0.895, 0.9011], ["O", 0.4216, 0.9233, 0.7136], ["Pr", 0.9743, 0.1298, 0.6829], ["O", 0.8162, 0.2179, 0.6986], ["O", 0.9983, 0.4771, 0.9599], ["O", 0.8545, 0.6404, 0.9637], ["O", 0.1612, 0.4806, 0.7531], ["O", 0.0276, 0.0171, 0.6502], ["Pr", 0.3504, 0.3151, 0.929], ["Ta", 0.3159, 0.8422, 0.8224], ["Ta", 0.6822, 0.1707, 0.6682], ["O", 0.5616, 0.1905, 0.6967], ["Pr", 0.7456, 0.6291, 0.8634], ["O", 0.6619, 0.2578, 0.7536], ["Ta", 0.8266, 0.999, 0.9329], ["O", 0.8656, 0.3746, 0.9076], ["O", 0.8311, 0.1774, 0.9577], ["Pr", 0.6338, 0.1981, 0.9214], ["O", 0.1539, 0.8028, 0.6499], ["Pr", 0.8997, 0.3929, 0.7375], ["O", 0.5279, 0.5192, 0.9591], ["O", 0.2707, 0.3161, 0.7666], ["Pr", 0.0976, 0.3414, 0.7975], ["O", 0.2986, 0.1261, 0.9605], ["O", 0.4782, 0.0072, 0.957], ["Pr", 0.2894, 0.5207, 0.8696], ["Pr", 0.2959, 0.9971, 0.6806], ["Pr", 0.5266, 0.7329, 0.7989], ["O", 0.2522, 0.9729, 0.8286], ["Pr", 0.1884, 0.0842, 0.866], ["O", 0.3321, 0.5115, 0.8174], ["Ta", 0.1805, 0.5012, 0.6728], ["O", 0.2854, 0.7217, 0.8518], ["O", 0.013, 0.0032, 0.7837], ["O", 0.9131, 0.403, 0.7924], ["O", 0.7992, 0.031, 0.8062], ["Pr", 0.2843, 0.7189, 0.7396], ["O", 0.6378, 0.6608, 0.6959], ["Ta", 0.9853, 0.6545, 0.6776], ["O", 0.3941, 0.1305, 0.9075], ["Ta", 0.8947, 0.4062, 0.8649], ["O", 0.1055, 0.6998, 0.8051], ["Ta", 0.3112, 0.4404, 0.7357], ["O", 0.8053, 0.6442, 0.9118], ["O", 0.9446, 0.1738, 0.9113], ["O", 0.1532, 0.3294, 0.9578], ["O", 0.6555, 0.8625, 0.9578], ["O", 0.4996, 0.5216, 0.6476], ["Ta", 0.8106, 0.0145, 0.757], ["O", 0.3337, 0.8413, 0.9153], ["O", 0.2397, 0.2398, 0.8229], ["O", 0.4316, 0.0291, 0.7768], ["O", 0.6916, 0.7906, 0.8379], ["O", 0.9516, 0.9889, 0.9591], ["O", 0.5673, 0.535, 0.7913], ["O", 0.5062, 0.4735, 0.8538], ["O", 0.5876, 0.398, 0.911], ["O", 0.1419, 0.3481, 0.648], ["Ta", 0.5029, 0.0893, 0.7387], ["O", 0.0298, 0.517, 0.6503], ["Pr", 0.7323, 0.9932, 0.8628], ["O", 0.3577, 0.6091, 0.6982], ["O", 0.8661, 0.5864, 0.7637], ["Ta", 0.4764, 0.8086, 0.9308], ["O", 0.0716, 0.8053, 0.702], ["O", 0.1336, 0.9133, 0.9082], ["O", 0.8585, 0.9753, 0.7214], ["O", 0.5168, 0.0164, 0.6504], ["O", 0.8173, 0.1399, 0.6464], ["Pr", 0.6463, 0.1892, 0.8057], ["Ta", 0.6867, 0.5239, 0.9413], ["O", 0.1677, 0.359, 0.7029], ["Ta", 0.2863, 0.9744, 0.9333], ["O", 0.9339, 0.2074, 0.7588], ["Pr", 0.0268, 0.6604, 0.9222], ["O", 0.3652, 0.6905, 0.9607], ["O", 0.0433, 0.3971, 0.8487], ["O", 0.9627, 0.9969, 0.8471], ["O", 0.7893, 0.4538, 0.8343], ["O", 0.746, 0.8181, 0.7738], ["O", 0.6368, 0.8273, 0.6482], ["Pr", 0.2607, 0.1007, 0.7825], ["O", 0.2447, 0.2952, 0.8879], ["Ta", 0.5195, 0.6731, 0.6701], ["Ta", 0.0171, 0.3475, 0.934], ["O", 0.3768, 0.1994, 0.6517], ["O", 0.7019, 0.3247, 0.647], ["O", 0.7386, 0.2155, 0.859]]}, "definitions": "The barrier for holes is the channel's valence edge less the insulator's, and that for electrons is the insulator's conduction edge less the channel's. By our own rule, the glass's valence edge passes over one filled level for every 20 anions, which in oxides usually puts it 0.2 to 0.7 eV under the highest, and with nitrogen can put it further. Its conduction edge passes over up to as many empty levels that are spread over fewer than ten atoms.", "run_times": ["r²SCAN and HSE06 on the channel's crystal in our DFT code (4 atoms): 11 s on 16 vCPUs (Intel Xeon).", "melt, quench and vibrations of the glass with PET-MAD, 6 runs (96 atoms): 1,605 to 1,787 s each on 4 vCPUs (AMD EPYC).", "r²SCAN relaxation of the glass in our DFT code, 6 runs (96 atoms): 270 to 1,523 s each on 16 vCPUs (Intel Xeon).", "levels of the glass in our DFT code, once with HSE06 and twice with dielectric-dependent PBE0, 6 runs (96 atoms): 278 to 512 s each on 16 vCPUs (Intel Xeon).", "melt and quench of the insulator on the channel with PET-MAD, 10 runs (279 atoms): 1,014 to 1,425 s each on 16 vCPUs (AMD EPYC).", "r²SCAN relaxation of the stack in our DFT code, 10 runs (369 atoms): 547 to 2,892 s each on 16 vCPUs (Intel Xeon)."]}